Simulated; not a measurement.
{"formula": "SrAu2Te2", "space_group": "P-3m1", "property": "lattice thermal conductivity", "of": {"temperature_K": 300}, "method": {"name": "the phonons' Boltzmann equation with three-phonon, four-phonon and isotope scattering but none by electrons, and wave-like tunnelling between branches, on forces from r²SCAN+rVV10", "program": "The DFT code, phono3py 4.13 and FourPhonon 1.3, with our own scripts for the force constants", "known_error": "In our test of r²SCAN+rVV10 near 300 K on 14 crystals of layers or chains, and none of molecules, it was typically a factor of 1.4 from the measured value, and mostly too high. None of those was a metal or a magnet, or held hydrogen."}, "notes": ["The crystal is taken as perfectly ordered, and any mixing of its elements on one kind of site, as in a solid solution, would usually lower the conductivity, and greatly if their masses differ widely.", "The conductivity is a mean over directions, for the perfect lattice as it is at 0 K, whether or not that survives to this temperature.", "The force constants were fitted to the forces in 114 randomly displaced supercells, without the long-range forces of Born charges, which need a gap.", "The strongest bonds set the cubic forces' share, which says little of a loosely held atom.", "The carriers' medians are weighted by the heat that each mode carries, and that of the free path needn't be the product of the other two. These medians follow whichever modes still carry the heat, so more scattering can raise them.", "Branches are counted from the lowest at each wavevector.", "The phonons' mesh has 2,601 wavevectors, and a listed mode's share of the heat is that of all its equivalent wavevectors together. The modes nearest Γ also stand for the longer waves that the mesh misses, so their shares, and those of the lowest frequencies, depend on the mesh. The four-phonon rates are sampled at random, so the lifetime and share of a mode that is scattered mostly that way can be far off.", "Tunnelling between branches is in the conductivity, and is left out of the shares of the heat and of the medians.", "The heat capacity and the diffusivity too are the vibrations' alone.", "The supercells' electrons are smeared by 0.2 eV, which weakens any anomaly that comes from the Fermi surface.", "Wavevectors q are in the reciprocal axes of the conventional cell.", "The values leave out spin–orbit coupling."], "caution": "Some of these results are doubtful; see the notes after them.", "values": {"conductivity_W_per_m_K": 0.68, "conductivity_by_axis_W_per_m_K": {"a": 0.92, "b": 0.92, "c": null}, "isotopically_pure_conductivity_W_per_m_K": 0.68, "conductivity_in_100_nm_grains_W_per_m_K": 0.56, "frequency_below_which_heat_is_carried_in_100_nm_grains_cm-1": {"50%": 31, "90%": 143}, "percent_of_heat_by_the_lowest_three_branches_in_100_nm_grains": 62, "lattice_thermal_diffusivity_mm2_per_s": 0.49, "isochoric_heat_capacity_MJ_per_m3_K": 1.38, "heat_carriers": {"median_free_path_nm": 10, "median_speed_km_per_s": 1.2, "median_lifetime_ps": 7.0, "percent_of_heat_capacity_that_carries_half_the_heat": 1.5}, "frequency_below_which_heat_is_carried_cm-1": {"50%": 27, "90%": 137}, "percent_of_heat_by_frequency_cm-1": {"0 to 20": 36, "20 to 40": 35, "40 to 60": 10, "60 to 80": 3, "80 to 100": 1, "100 to 120": 3, "120 to 140": 2, "140 to 160": 7, "over 160": 2}, "percent_of_heat_by_branch": {"1": 17, "2": 37, "3": 15, "4": 3, "5": 2, "6": 6, "7 to 15": 20}, "modes_that_carry_the_most_heat": [{"branch": 2, "at": "q = (1/17, 0, 0)", "equivalent_wavevectors": 6, "frequency_cm-1": 9, "speed_km_per_s": 1.7, "lifetime_ps": 94, "percent_of_heat": 5.5}, {"branch": 2, "at": "q = (0, 1/17, 1/9)", "equivalent_wavevectors": 6, "frequency_cm-1": 10, "speed_km_per_s": 1.6, "lifetime_ps": 76, "percent_of_heat": 3.3}, {"branch": 3, "at": "q = (0, 1/17, 1/9)", "equivalent_wavevectors": 6, "frequency_cm-1": 19, "speed_km_per_s": 3.4, "lifetime_ps": 16, "percent_of_heat": 3.2}, {"branch": 2, "at": "q = (1/17, 0, 1/9)", "equivalent_wavevectors": 6, "frequency_cm-1": 10, "speed_km_per_s": 1.6, "lifetime_ps": 63, "percent_of_heat": 2.6}, {"branch": 1, "at": "q = (1/17, 0, 0)", "equivalent_wavevectors": 6, "frequency_cm-1": 5, "speed_km_per_s": 1.1, "lifetime_ps": 83, "percent_of_heat": 2.0}, {"branch": 3, "at": "q = (1/17, 1/17, 4/9)", "equivalent_wavevectors": 12, "frequency_cm-1": 31, "speed_km_per_s": 2.5, "lifetime_ps": 12, "percent_of_heat": 1.8}, {"branch": 3, "at": "q = (1/17, 0, 0)", "equivalent_wavevectors": 6, "frequency_cm-1": 18, "speed_km_per_s": 3.5, "lifetime_ps": 7.2, "percent_of_heat": 1.8}, {"branch": 3, "at": "q = (1/17, 0, 1/9)", "equivalent_wavevectors": 6, "frequency_cm-1": 19, "speed_km_per_s": 3.2, "lifetime_ps": 7.0, "percent_of_heat": 1.2}], "heat_capacity_weighted_anharmonic_linewidth_percent_of_frequency": 6.2, "cubic_forces_at_classical_thermal_displacements_percent_of_harmonic": 27, "four_phonon_percent_of_heat_carrying_phonons_scattering": 27, "tunnelling_percent_of_conductivity": 11}, "structure": {"cell": {"a": 4.667, "c": 7.799}, "sites": [["Sr", "1a", 0, 0, 0], ["Au", "2d", "1/3", "2/3", 0.2569], ["Te", "2d", "1/3", "2/3", 0.7161]], "relaxed_in": "r²SCAN+rVV10", "starting_structure": "a calculated one from the Alexandria database"}, "ground_state": {"method": "r²SCAN+rVV10", "program": "dft", "energy_above_hull_meV_per_atom": 121, "magnetic_order": "none"}, "notes_on_the_results": {"notes": ["The lowest value by direction isn't settled, since much of it is tunnelling between modes, which this method overestimates across weakly bound layers or chains. So only the highest counts as a value.", "In r²SCAN+rVV10 the crystal has no gap, or one of under 0.1 eV. Heat that electrons carry, which is most of a good metal's, is left out, and so is their scattering of phonons. In our test, InAs, InSb and black phosphorus, whose calculated gaps are under 0.1 eV, came within 13% of their measured conductivities. Cu, TiC and θ-TaN came within 15% of the lattice's part in published calculations that have that scattering, but W was 4 times as high. Al was about 2 to 3.5 times as high as published even without it. TiN, HfN, TaC and NbC, which were checked for their high values, were 4 to 9 times as high as published lattice parts.", "The conductivity would be 48% higher without four-phonon scattering, and 3% lower in the relaxation-time approximation.", "Our own correction for the longest sound waves, which phono3py's mesh samples poorly, gives 8% of the conductivity.", "The grains' walls are taken to scatter every phonon. The conductivity in grains includes 0.07 W/(m K) of tunnelling, which was calculated again with the walls' scattering added to the modes' widths.", "Tunnelling isn't calculated again for the mean values without four-phonon scattering and with one isotope of each element, but is held at 0.07 W/(m K).", "By the fitted force constants, the lowest optical mode at Γ is 25 cm⁻¹, moving the atoms mostly along c, with 57% of its kinetic energy on Te and 42% on Au; and the lowest mode of the waves that double the cell, at A, is 14 cm⁻¹, moving the atoms mostly perpendicular to c, with 55% of its kinetic energy on Au, 33% on Te and 12% on Sr. Under 40 cm⁻¹ the fit can be off by tens of cm⁻¹, and can hide a weak instability. A mode can be low because its atoms are heavy, so these shares needn't show which atom is held most loosely.", "At 300 K its phonons are strongly damped. Heat then also shifts their frequencies, which is left out, and can change the value by a third or more.", "A separate calculation of its harmonic spectrum, by frozen waves, found no imaginary mode at its own wavevectors."]}, "run_times": {"this_property": ["Drawing of randomly displaced supercells: 2 s on 4 vCPUs (Intel Xeon).", "r²SCAN+rVV10 single point, 118 runs: from 9 s (20 atoms, 3×3×3 k-mesh) to 42 s (30 atoms, 48 k-points) on 16 vCPUs (AMD EPYC), summing to 39 min.", "phono3py and FourPhonon, phonon Boltzmann transport with three-phonon scattering and randomly sampled four-phonon processes, after a fit of force constants to given forces (5 atoms, 2,601 three-phonon q-points): 3.6 min on 16 vCPUs (AMD EPYC).", "Together these used 11 vCPU-hours."]}}